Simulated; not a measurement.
{"formula": "GaNpBr4", "space_group": "Imma", "property": "magnetic ground state among collinear orders", "method": {"name": "r²SCAN+rVV10", "program": "dft", "known_error": "On compounds of Ce, Yb and the actinides in our tests, it told rightly whether a magnet has a net moment or is an antiferromagnet in 29 of 41, and gave moments to 30 of 43 that have no magnetic order."}, "notes": ["The moments are spins alone, and a site's is that within a sphere whose radius is about 0.4 of its atom's shortest bond.", "The values with spin–orbit coupling rest on a further run, with no atom moved and the spins started along c. All the others leave it out. A small change in an actinide's spin doesn't show that the coupling matters little.", "A partly filled 5f shell has several states in r²SCAN, and a calculation can end in one that is up to 0.1 eV per atom above the lowest, with another gap and another ranking of the magnetic orders.", "The moments on neptunium are the spins alone, without the orbital moment, which opposes the spin and is usually as large or larger. The real moments on neptunium, and their order, may be quite different, or they may vanish.", "r²SCAN puts the filled 5f levels of neptunium too high and the empty ones too low, so the real gap may be much wider than r²SCAN's, as it was by 1.5 to 2 eV in our tests of three dioxides."], "caution": "Some of these results are doubtful; see the notes after them.", "structure": {"cell": {"a": 8.647, "b": 8.155, "c": 12.534}, "sites": [["Ga", "4a", 0, 0, 0], ["Np", "4c", 0.25, 0.25, 0.25], ["Br", "8h", 0, 0.0066, 0.2495], ["Br", "8i", 0.2617, 0.25, 0.0233]], "relaxed_in": "r²SCAN+rVV10", "starting_structure": "a calculated one from the Alexandria database"}, "values": {"magnetic_order": "antiferromagnetic", "kind_of_order_is_decided_in_this_method": false, "net_moment_μB_per_formula_unit": 0.0, "site_moments_μB": {"Np": [3.74, -3.74]}, "with_spin_orbit": {"sizes_of_spin_moments_μB": {"Np": 3.61}}, "without_it_on_the_same_k_points": {"sizes_of_spin_moments_μB": {"Np": 3.74}}, "list_of_orders_from_another_structure_or_filling": [{"order": "the ground state's order (spins opposed in none of the Np–Np pairs at 4.33 Å and half at 7.56 Å)", "energy_meV_per_magnetic_atom": -216}, {"order": "spins opposed in half of the Np–Np pairs at 4.33 Å and half at 7.56 Å", "energy_meV_per_magnetic_atom": -216}, {"order": "spins opposed in all of the Np–Np pairs at 4.33 Å and half at 7.56 Å", "energy_meV_per_magnetic_atom": -216}, {"order": "spins opposed in all of the Np–Np pairs at 4.33 Å and all at 7.56 Å", "energy_meV_per_magnetic_atom": -96}, {"order": "parallel spins", "energy_meV_per_magnetic_atom": 0}]}, "ground_state": {"method": "r²SCAN+rVV10", "program": "dft", "energy_above_hull_meV_per_atom": 147}, "notes_on_the_results": {"notes": ["By their coarse meshes of k-points, the list's energies can be several meV off.", "The runs in the list of orders had another structure, spin state or filling of the orbitals than the ground state, so their energies don't measure the coupling of its spins.", "Spins are parallel out to 4.32 Å, and opposed in half of the Np–Np pairs at 7.48 Å and in all at 8.15 Å. The spins form alternating (011) layers, 6.8 Å apart.", "This is the lowest state found from 12 collinear starts. The list's distances and energies, per Np, are from rougher runs with fewer k-points, on the structure to which parallel spins first relaxed. With the two compared states relaxed and with the full k-points, this state lies 215 meV per Np below parallel spins. The list leaves out further states, from 0.0 up.", "Its orders lie further apart than couplings of spins could put them, mostly by their fillings of the 5f orbitals, so the order is in doubt."]}}